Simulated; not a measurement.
{"formula": "Ra2GdTaO6", "space_group": "Fm-3m", "property": "relaxed structure and formation energy", "method": {"name": "r²SCAN", "program": "dft", "known_error": "On oxides and halides in our tests, it missed measured formation enthalpies by 0.07 eV per atom and volumes by 1% on average."}, "notes": ["DFT took every step of the relaxation. No distortion of lower symmetry was looked for, except any that an order of spins or orbitals brings, so the crystal may be unstable against one.", "The values with spin–orbit coupling rest on a further run, with no atom moved and the spins started along c. All the others leave it out.", "The hull is built from a list of measured and predicted phases of these elements, in the same method. Most of those were relaxed by a learned potential and then loosely by DFT, which in a few left the potential's cell as it was.", "In our tests the cohesive energies of 22 transition metals missed by 0.4 eV per atom on average, and a compound carries its elements' errors in proportion.", "The formation energy is relative to bcc Ra, ferromagnetic hcp Gd, bcc Ta and O₂ molecules.", "Nearly all the compounds of Ra from which the hull is built are copies of like elements' compounds, so a missing competing phase is likelier than usual.", "Radium has no stable isotope, so this crystal is radioactive.", "In a wide-gap oxide of Ti, V, Nb, Ta, Mo or W, the gap in r²SCAN is typically 0 to 15% below the measured edge of absorption, by our tests.", "With spin–orbit coupling a gap in r²SCAN is usually too narrow, so it needn't be nearer the real one than the gap without.", "r²SCAN can choose the wrong magnetic order, or give one to a crystal that really has none."], "caution": "Some of these results are doubtful; see the notes after them.", "values": {"formation_energy_eV_per_atom": -3.366, "energy_above_hull_meV_per_atom": 0, "cohesive_energy_eV_per_atom": 6.56, "band_gap_eV": 3.85, "gap_is_direct": false, "least_direct_gap_eV": 3.87, "density_g_per_cm3": 9.27, "volume_Å3_per_atom": 15.88, "magnetic_order": "ferromagnetic", "kind_of_order_is_decided_in_this_method": false, "net_moment_μB_per_formula_unit": 7.0, "formation_energy_with_spin_orbit_eV_per_atom": -3.363, "band_gap_with_spin_orbit_eV": 3.72, "dimensions_of_bonding": 3, "is_polar": false, "nearest_neighbours_Å": {"Ta–O": 2.0, "Gd–O": 2.29, "Ra–O": 3.04}, "neighbours": {"Ra": "12 O at 3.04 Å [RaO₁₂ cuboctahedron]", "Gd": "6 O at 2.29 Å [GdO₆ octahedron]", "Ta": "6 O at 2.00 Å [TaO₆ octahedron]", "O": "1 Ta at 2.00 Å, 1 Gd at 2.29 Å and 4 Ra at 3.04 Å"}, "shortest_distances_of_other_pairs_Å": {"Ra–Gd": 3.72, "Ra–Ta": 3.72}, "lowest_mixture_of_other_formulas": [{"formula": "Ra4Ta2O9", "space_group": "P6_3/m", "share_of_atoms": 0.75, "formation_energy_eV_per_atom": -3.137, "structure_is_by_analogy": true}, {"formula": "Gd2O3", "space_group": "Ia-3", "share_of_atoms": 0.25, "formation_energy_eV_per_atom": -3.722, "structure_is_from": "the Materials Project"}], "energy_above_that_mixture_meV_per_atom": -82}, "structure": {"cell": {"a": 8.595}, "sites": [["Ra", "8c", 0.25, 0.25, 0.25], ["Gd", "4a", 0, 0, 0], ["Ta", "4b", 0.5, 0.5, 0.5], ["O", "24e", 0.2669, 0, 0]], "relaxed_in": "r²SCAN", "before_relaxation": {"source": "a guess, made by putting other elements into another crystal's structure, with its cell estimated from like compounds, by learned potentials and a fit to DFT's volumes", "space_group": "C2/m", "cell": {"a": 10.529, "b": 6.086, "c": 6.112, "beta": 125.31}, "sites": [["Ra", "4i", 0.2488, 0, 0.7473], ["Gd", "2a", 0, 0, 0], ["Ta", "2d", 0, 0.5, 0.5], ["O", "4i", 0.2666, 0, 0.2238], ["O", "8j", 0.0223, 0.2652, 0.2898]]}}, "notes_on_the_results": {"notes": ["The lowest orders that were compared lie within 1 meV per magnetic atom of each other, so in this method the crystal would order only below about 10 K, if at all, unless other pairs of spins couple more strongly.", "The crystal's relaxation began in space group C2/m with 10 atoms in the primitive cell, and ended within 0.03 Å of the higher symmetry of space group Fm-3m.", "Through its 12 O, Ra shares faces with 6 Ra, 4 Gd and 4 Ta, and corners with 12 Ra. Through its 6 O, Gd shares faces with 8 Ra, and corners with 6 Ta. Through its 6 O, Ta shares faces with 8 Ra, and corners with 6 Gd.", "No other structure of this formula was found to lie lower.", "The relaxed crystal is itself among the listed phases, one built by analogy with a form of Ba₂GdTaO₆.", "The magnetic order is undecided, since the lowest states are too close to rank with confidence.", "The gap depends on the order: in r²SCAN and on the same k-points, another state, with opposed spins and no net moment, has a gap that is 0.09 eV wider.", "The band gap is indirect, from Γ to X. Both edges of the gap belong to the majority spin. The least direct gap within one spin lies at Γ."]}, "run_times": {"relaxation_and_ground_state": ["r²SCAN single point, 5 runs (spin-polarised): from 29 s (10 atoms, 4×4×4 k-mesh, light settings) to 68 s (20 atoms, 32 k-points, light settings) on 4 vCPUs (Intel Xeon), summing to 4.5 min.", "r²SCAN relaxation, 4 runs (spin-polarised): from 29 s (10 atoms, 4×4×4 k-mesh, 2 steps) to 2.8 min (20 atoms, 36 k-points, 8 steps) on 16 vCPUs (Intel Xeon), summing to 6.8 min.", "r²SCAN single point with band energies, 4 runs (10 atoms, spin-polarised): from 40 s (4×4×4 k-mesh, bands at 11 k-points) to 77 s (6×6×6 k-mesh, bands at 33 k-points) on 4 vCPUs (Intel Xeon), summing to 4.1 min.", "r²SCAN+SOC single point with band energies (10 atoms, 4×4×4 k-mesh, bands at 11 k-points): 6.5 min on 4 vCPUs (Intel Xeon).", "r²SCAN+SOC single point with band energies (10 atoms, 4×4×4 k-mesh, with a search for the band edges over many further k-points): 5.7 min on 16 vCPUs (Intel Xeon).", "Together these used 4.4 vCPU-hours."]}}